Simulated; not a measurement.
{"material": "amorphous SiO₂/largely crystalline HfO₂ with an oxide layer of 50% Ca and 50% Pr", "family": "dipole layers between amorphous silica and largely crystalline hafnia", "design": {"dopant": "Pr", "codopant": "Ca", "share": 50}, "added_cations_1e14_per_cm2": {"Ca": 3.63, "Pr": 3.63}, "method": "Learned potentials made this structure. NEP89 quenched the two films, and PET-MAD relaxed them, and then, with every mass set to 25 u, melted the middle of the stack at 5000 K, held it at 3200 K for 4.5 ps, cooled it to 1400 K in 9 ps and then to 100 K, and relaxed it. r²SCAN in our DFT code at 500 eV (PAW, Γ point, dipole correction) then relaxed it for up to 12 steps, towards 0.12 eV/Å. Atoms tagged 0 stayed where the potentials put them, and those tagged 2 moved as one body. The undoped stacks' and crystalline oxides' values were calculated beforehand in our DFT code, with the same PAW files. A threshold shift is the vacuum step of a blank, which is the same stack with a layer of HfO₂, less this stack's. The learned potential is poor for open 4f shells, so it melted La in place of Pr, and only the DFT relaxation tells the two apart. There Pr is trivalent, with its 4f electrons held in the core, so their levels are left out of the gap.", "check_against_measurements": "This method missed its check: for six elements, differences between mean shifts were 0.32 V off, where 0.25 was allowed and predicting no change gives 0.44. That supports a large change's direction, and not its size. The other quantities are unchecked. No measured shift was compared for Ca. No measured shift was compared for Pr.", "limits": "There is no silicon channel, gate metal or fixed charge, and the layer was put at the interface by hand. The potentials have no explicit long-range electrostatics. PET-MAD's energies favour large dipoles more than r²SCAN's do, so it probably exaggerates differences between layers. The slab's free faces can set its gap. The melt's height is fixed by an assumed volume for each oxide, which the added thickness mostly repeats.", "note": "This is one small glass. Its step scatters from glass to glass by 0.6 to 1.2 V, depending on the layer, so only the mean of many is a prediction. A state's shares are as our DFT code divides it among the atoms, and another division would give other shares.", "caution": "Some of these results are doubtful; see the notes after them.", "zero_of_the_shifts": "The blank only adds HfO₂ to HfO₂, which should shift nothing, yet its vacuum step lies 0.26 ± 0.05 V from that of the stack with no layer, for an unknown cause. So the zero of these shifts is unsure by about that much, and those from the blank were mostly more negative than the measured ones.", "threshold_shift_of_all_cells_V": {"mean": -0.807, "standard_error": 0.086, "cells": 125, "mean_from_the_stack_with_no_layer": -0.549}, "r2SCAN": {"vacuum_step_hafnia_less_silica_eV": -1.594, "slab_gap_eV": 4.153, "highest_filled_state_shares": {"Si": 0.04, "O": 0.93, "Hf": 0.0, "Ca": 0.03, "Pr": 0.0}, "lowest_empty_state_shares": {"Si": 0.0, "O": 0.41, "Hf": 0.58, "Ca": 0.01, "Pr": 0.0}, "threshold_shift_V": 0.115, "largest_force_left_eV_per_angstrom": 0.048, "dopants": {"Ca": {"effective_coordination_number": 5.26, "oxygen_bond_angstrom": 2.372, "share_of_its_oxygens_on_Si": 0.64, "share_of_its_oxygens_on_Hf": 0.59}, "Pr": {"effective_coordination_number": 5.63, "oxygen_bond_angstrom": 2.43, "share_of_its_oxygens_on_Si": 0.7, "share_of_its_oxygens_on_Hf": 0.5}}, "Si_O_Si_bridges": 36, "oxygens_on_one_Si": 24, "O_O_bonds": 0}, "structure_from_the_learned_potentials": {"cell_angstrom": [10.5, 10.5, 29.0], "elements": "Si O Si O O O O O O Si O O Si O O O Si O O O Si O O O Si O O O O O Si O Si Si Si Si Si Si O O O O O Si Si O O O Si O O Si O Si Si O O Si O Si O O O O Si O O O O O Si O O Hf O O O O O O O O Hf Hf O Hf O O Hf O O O O O O O O O Hf Hf Hf Hf Hf Hf Hf O Hf O O O O O Hf Hf Hf Hf O O O Hf O O O Hf O O O Hf O O O O O Hf Hf O O O O Hf O Hf O O Ca O O O O Ca O Pr Pr O Ca O O O O Ca Pr Pr", "tags": "001010011000010001111111000001010000111000110110110101100110010001101110211221221112112121212112221212111221111211212211222211222212122112121221111111111111111111", "positions_angstrom": [[4.132, 8.754, 5.874], [2.688, 8.373, 5.172], [10.024, 0.294, 16.589], [7.721, 10.191, 6.235], [10.238, 4.444, 14.005], [3.812, 10.216, 6.482], [1.936, 1.716, 5.992], [6.979, 5.132, 9.569], [3.816, 10.439, 10.371], [5.612, 3.394, 6.586], [0.353, 2.418, 8.082], [10.269, 0.332, 6.588], [8.254, 7.881, 8.409], [8.338, 2.93, 9.993], [8.756, 3.938, 7.844], [3.432, 5.638, 8.292], [9.342, 2.672, 8.676], [1.225, 10.355, 9.662], [10.386, 1.916, 11.881], [5.996, 2.974, 10.929], [3.97, 8.888, 10.878], [7.695, 5.682, 12.054], [4.03, 5.067, 16.323], [9.59, 5.33, 10.318], [0.407, 1.832, 6.544], [3.043, 1.366, 8.262], [9.001, 9.326, 8.392], [4.945, 4.82, 6.162], [0.233, 7.231, 5.493], [1.384, 6.393, 9.886], [9.237, 6.753, 5.932], [3.521, 7.866, 9.711], [8.638, 3.799, 6.217], [2.546, 6.866, 8.917], [3.883, 5.871, 6.737], [1.753, 7.31, 6.019], [0.553, 5.57, 10.961], [1.344, 2.644, 11.811], [3.497, 0.178, 13.791], [9.83, 2.774, 5.716], [2.514, 5.866, 5.842], [5.71, 3.415, 8.19], [7.547, 3.174, 14.913], [2.537, 9.42, 13.52], [7.04, 8.724, 6.016], [2.214, 2.722, 13.157], [6.611, 1.474, 13.29], [8.46, 1.379, 8.198], [6.622, 3.544, 9.589], [7.796, 8.28, 15.017], [4.424, 7.41, 6.762], [0.58, 5.85, 13.889], [5.634, 8.903, 5.212], [8.074, 5.856, 10.503], [6.288, 2.106, 14.761], [9.16, 6.843, 7.555], [8.917, 5.226, 5.504], [2.533, 0.728, 9.674], [8.056, 7.42, 9.951], [3.354, 1.25, 6.693], [6.888, 8.104, 7.538], [1.178, 4.132, 11.194], [7.098, 3.296, 5.92], [4.581, 2.198, 6.182], [8.854, 0.055, 7.348], [10.286, 6.936, 14.806], [0.54, 3.052, 19.322], [1.863, 7.658, 7.639], [0.51, 6.405, 12.345], [5.481, 8.708, 11.317], [5.353, 4.777, 17.25], [8.114, 7.74, 5.269], [9.126, 1.565, 23.774], [7.006, 1.673, 17.825], [8.398, 3.179, 17.856], [6.317, 1.563, 23.824], [9.127, 5.067, 23.771], [7.89, 8.66, 20.201], [1.387, 3.314, 22.012], [3.882, 8.564, 23.775], [0.807, 4.601, 16.623], [2.772, 8.534, 14.889], [4.193, 10.163, 19.712], [10.421, 10.312, 23.4], [0.286, 9.328, 16.725], [1.476, 4.839, 18.457], [3.877, 1.57, 23.77], [2.737, 5.119, 20.146], [7.754, 1.564, 22.301], [5.682, 3.255, 17.685], [3.918, 6.813, 21.815], [5.612, 0.899, 19.018], [9.133, 8.566, 23.774], [0.646, 1.461, 16.767], [5.436, 6.913, 14.413], [3.874, 5.067, 23.775], [6.316, 5.063, 23.825], [3.912, 3.321, 21.815], [9.739, 8.904, 14.406], [5.171, 6.814, 23.401], [3.726, 6.826, 15.277], [2.506, 5.065, 22.299], [9.127, 3.524, 19.68], [8.726, 6.862, 19.558], [3.843, 6.887, 19.639], [6.637, 3.314, 22.011], [10.424, 6.814, 23.396], [9.362, 0.262, 15.135], [0.934, 9.63, 13.406], [8.202, 1.571, 20.027], [0.542, 0.08, 19.28], [9.163, 3.313, 21.817], [1.377, 8.756, 18.396], [1.713, 1.592, 18.556], [7.754, 5.064, 22.3], [6.653, 7.426, 16.33], [9.166, 10.313, 21.817], [1.068, 5.065, 23.822], [8.022, 7.164, 17.76], [9.144, 10.168, 19.712], [1.067, 1.563, 23.828], [6.323, 8.566, 23.826], [6.64, 10.313, 22.008], [5.166, 3.314, 23.398], [7.858, 5.055, 20.195], [8.914, 8.998, 12.654], [6.642, 6.816, 22.014], [5.174, 10.312, 23.399], [1.39, 10.315, 22.012], [3.917, 10.311, 21.818], [10.233, 8.238, 19.356], [9.167, 6.816, 21.814], [2.595, 8.621, 20.138], [2.509, 8.565, 22.301], [2.503, 1.565, 22.301], [2.952, 1.441, 20.162], [10.097, 5.38, 19.03], [1.393, 6.816, 22.006], [5.031, 5.54, 18.669], [10.417, 3.313, 23.401], [2.751, 3.216, 17.935], [7.759, 8.564, 22.302], [1.074, 8.563, 23.824], [5.098, 8.426, 19.566], [4.377, 3.279, 19.643], [2.929, 10.285, 18.007], [6.613, 5.41, 16.442], [2.975, 8.622, 12.161], [2.411, 1.955, 10.767], [4.201, 10.214, 15.925], [4.751, 2.632, 14.729], [8.256, 3.001, 12.536], [2.462, 3.387, 15.295], [8.757, 0.326, 17.725], [4.415, 1.766, 12.333], [4.802, 8.071, 16.652], [2.273, 6.886, 18.166], [2.171, 5.711, 14.35], [6.327, 1.015, 16.049], [10.414, 10.106, 11.36], [9.044, 4.707, 16.078], [6.904, 7.841, 12.732]]}, "structure_after_r2SCAN": {"cell_angstrom": [10.5, 10.5, 29.0], "elements": "Si O Si O O O O O O Si O O Si O O O Si O O O Si O O O Si O O O O O Si O Si Si Si Si Si Si O O O O O Si Si O O O Si O O Si O Si Si O O Si O Si O O O O Si O O O O O Si O O Hf O O O O O O O O Hf Hf O Hf O O Hf O O O O O O O O O Hf Hf Hf Hf Hf Hf Hf O Hf O O O O O Hf Hf Hf Hf O O O Hf O O O Hf O O O Hf O O O O O Hf Hf O O O O Hf O Hf O O Ca O O O O Ca O Pr Pr O Ca O O O O Ca Pr Pr", "tags": "001010011000010001111111000001010000111000110110110101100110010001101110211221221112112121212112221212111221111211212211222211222212122112121221111111111111111111", "positions_angstrom": [[4.132, 8.754, 5.874], [2.688, 8.373, 5.172], [9.956, 0.466, 16.432], [7.721, 10.191, 6.235], [10.16, 4.541, 13.931], [3.812, 10.216, 6.482], [1.936, 1.716, 5.992], [6.98, 5.149, 9.506], [3.828, 10.437, 10.338], [5.612, 3.394, 6.586], [0.353, 2.418, 8.082], [10.269, 0.332, 6.588], [8.254, 7.881, 8.409], [8.305, 2.938, 9.978], [8.756, 3.938, 7.844], [3.432, 5.638, 8.292], [9.342, 2.672, 8.676], [1.243, 10.317, 9.606], [10.331, 1.984, 11.769], [5.981, 3.063, 10.934], [3.962, 8.894, 10.867], [7.716, 5.639, 11.994], [4.004, 5.237, 16.173], [9.59, 5.282, 10.242], [0.407, 1.832, 6.544], [3.043, 1.366, 8.262], [9.001, 9.326, 8.392], [4.945, 4.82, 6.162], [0.233, 7.231, 5.493], [1.342, 6.419, 9.833], [9.237, 6.753, 5.932], [3.523, 7.851, 9.716], [8.638, 3.799, 6.217], [2.546, 6.866, 8.917], [3.883, 5.871, 6.737], [1.753, 7.31, 6.019], [0.541, 5.567, 10.892], [1.31, 2.668, 11.756], [3.453, 0.272, 13.67], [9.83, 2.774, 5.716], [2.514, 5.866, 5.842], [5.71, 3.415, 8.19], [7.476, 3.343, 14.859], [2.468, 9.531, 13.424], [7.04, 8.724, 6.016], [2.138, 2.765, 13.119], [6.567, 1.605, 13.258], [8.46, 1.379, 8.198], [6.619, 3.561, 9.574], [7.756, 8.398, 14.874], [4.424, 7.41, 6.762], [0.506, 5.942, 13.803], [5.634, 8.903, 5.212], [8.09, 5.831, 10.441], [6.24, 2.256, 14.711], [9.16, 6.843, 7.555], [8.917, 5.226, 5.504], [2.535, 0.707, 9.656], [8.072, 7.412, 9.954], [3.354, 1.25, 6.693], [6.888, 8.104, 7.538], [1.219, 4.154, 11.109], [7.098, 3.296, 5.92], [4.581, 2.198, 6.182], [8.854, 0.055, 7.348], [10.211, 7.051, 14.694], [0.503, 3.261, 19.194], [1.863, 7.658, 7.639], [0.445, 6.437, 12.247], [5.468, 8.706, 11.31], [5.32, 4.967, 17.111], [8.114, 7.74, 5.269], [9.087, 1.777, 23.624], [6.969, 1.874, 17.744], [8.369, 3.372, 17.726], [6.278, 1.774, 23.674], [9.088, 5.279, 23.622], [7.845, 8.865, 20.056], [1.348, 3.526, 21.863], [3.843, 8.775, 23.625], [0.758, 4.782, 16.502], [2.651, 8.683, 14.825], [4.128, 10.381, 19.567], [10.382, 10.524, 23.251], [0.224, 9.507, 16.583], [1.415, 5.035, 18.313], [3.838, 1.782, 23.62], [2.691, 5.329, 20.0], [7.715, 1.776, 22.152], [5.658, 3.455, 17.564], [3.879, 7.025, 21.666], [5.548, 1.129, 18.936], [9.094, 8.777, 23.625], [0.569, 1.644, 16.626], [5.37, 7.082, 14.299], [3.835, 5.279, 23.626], [6.277, 5.275, 23.676], [3.873, 3.532, 21.666], [9.689, 9.035, 14.278], [5.132, 7.026, 23.251], [3.656, 7.002, 15.155], [2.467, 5.277, 22.15], [9.092, 3.74, 19.537], [8.673, 7.071, 19.402], [3.788, 7.098, 19.477], [6.598, 3.526, 21.862], [10.385, 7.026, 23.247], [9.294, 0.404, 14.98], [0.873, 9.76, 13.261], [8.152, 1.777, 19.88], [0.501, 0.271, 19.143], [9.124, 3.525, 21.668], [1.327, 8.955, 18.241], [1.65, 1.793, 18.4], [7.715, 5.276, 22.151], [6.579, 7.621, 16.195], [9.127, 10.524, 21.667], [1.028, 5.276, 23.673], [7.954, 7.367, 17.618], [9.11, 10.365, 19.566], [1.028, 1.775, 23.678], [6.284, 8.777, 23.677], [6.601, 10.525, 21.859], [5.127, 3.526, 23.249], [7.814, 5.265, 20.052], [8.885, 9.048, 12.527], [6.603, 7.027, 21.865], [5.135, 10.524, 23.25], [1.351, 10.526, 21.863], [3.878, 10.523, 21.668], [10.18, 8.437, 19.193], [9.128, 7.027, 21.665], [2.539, 8.821, 19.989], [2.47, 8.777, 22.151], [2.464, 1.776, 22.152], [2.881, 1.65, 20.019], [10.032, 5.58, 18.86], [1.354, 7.028, 21.857], [4.977, 5.747, 18.514], [10.378, 3.525, 23.251], [2.705, 3.397, 17.776], [7.72, 8.776, 22.152], [1.034, 8.774, 23.674], [5.03, 8.644, 19.398], [4.31, 3.476, 19.49], [2.875, 10.497, 17.853], [6.582, 5.608, 16.315], [2.941, 8.65, 12.133], [2.378, 1.922, 10.756], [4.149, 10.414, 15.789], [4.684, 2.736, 14.692], [8.23, 3.093, 12.482], [2.422, 3.576, 15.207], [8.711, 0.508, 17.584], [4.387, 1.883, 12.288], [4.722, 8.243, 16.524], [2.226, 7.087, 18.004], [2.102, 5.827, 14.251], [6.294, 1.164, 15.993], [10.316, 10.176, 11.203], [8.967, 4.884, 15.973], [6.939, 7.797, 12.634]]}, "notes_on_the_results": {"known_limit": "Where our DFT code holds a lanthanide's 4f shell in the core, it uses pslibrary's PAW files with an added f projector. That projector was set by agreement with VASP, so a repeat in VASP isn't wholly independent. "}, "run_times": ["melt and quench of 2 cells with the learned potential PET-MAD, 64 runs (162 atoms): 2,072 to 5,404 s each on 4 vCPUs (AMD EPYC, Intel Xeon).", "r²SCAN relaxation in our DFT code, 126 runs (162 atoms): 146 to 1,388 s each on 16 vCPUs (AMD EPYC, Intel Xeon).", "HSE06 single point in our DFT code, 4 runs (162 atoms): 453 to 1,267 s each on 16 vCPUs (AMD EPYC, Intel Xeon)."]}